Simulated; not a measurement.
{"formula": "OsP2", "space_group": "Pnnm", "property": "the gap in a hybrid whose exact exchange follows the crystal's screening at every distance", "method": {"name": "a range-separated dielectric-dependent hybrid, starting from the crystal as relaxed in r²SCAN", "program": "dft", "run_in": "DD-RSH-CAM with spin–orbit coupling", "in_general": "DD-RSH-CAM (Chen et al., 2018, Phys. Rev. Materials 2, 073803) has full exact exchange at short range, and at long range a share 1/ε∞, by r²SCAN. Elements beyond Ni bring spin–orbit coupling, except beside some lanthanides. Zero-point motion is omitted. On 37 semiconductors without O or Cu, at measured cells, its mean error was 0.16 eV, and plain HSE06's 0.22. Many oxides' gaps are 0.5 to 1 eV too wide. The DFT code gives the permittivity, the screening and the levels. Our own scripts fit the range, and find the band edges, taking levels between the k-mesh's points from a like hybrid of shorter range.", "caveats": ["Where a band edge is made of d levels whose shell isn't full, DD-RSH-CAM's gap can be far too wide: by 1 to 3 eV in the monoxides from MnO to NiO (Liu et al., 2020, J. Phys.: Condens. Matter 32, 015502). In our tests it is 0.7 eV too wide in TiO₂, whose shell is empty, and in LiCoO₂, whose cobalt has no moment, it is 6.5 eV where HSE06 gives 4.2."]}, "notes": ["The DFT code calculated the crystal as relaxed in r²SCAN, with no atom moved, and made its orbitals self-consistent in the dielectric-dependent hybrid DD-RSH-CAM. Here its share of exact exchange falls from 100% at short range to 6.2% at long range, and the rest is PBE's. The share is half way down when two electrons are 0.32 Å apart.", "Where a band edge is made of d levels whose shell isn't full, DD-RSH-CAM's gap can be far too wide: by 1 to 3 eV in the monoxides from MnO to NiO (Liu et al., 2020, J. Phys.: Condens. Matter 32, 015502). In our tests it is 0.7 eV too wide in TiO₂, whose shell is empty, and in LiCoO₂, whose cobalt has no moment, it is 6.5 eV where HSE06 gives 4.2."], "values": {"band_gap_by_DD-RSH-CAM_in_eV": 1.25, "excess_of_the_least_direct_gap_over_the_band_gap_by_DD-RSH-CAM_in_eV": 0.32, "electronic_permittivity_by_r²SCAN": 16.19, "inverse_range_of_the_screening_in_Å⁻¹": 1.47}, "structure": {"cell": {"a": 5.101, "b": 5.909, "c": 2.943}, "sites": [["Os", "2a", 0, 0, 0], ["P", "4g", 0.1633, 0.3729, 0]], "relaxed_in": "r²SCAN", "starting_structure": "a measured one from the Crystallography Open Database"}, "notes_on_the_results": {"notes": ["The share at long range is the inverse of the electronic permittivity, which by perturbation theory in r²SCAN is 16.2, the mean of the principal values 14.2, 16.3 and 18.0.", "The inverse range, μ = 1.47 Å⁻¹, is fitted to the screening, as calculated at 368 wavevectors in the random-phase approximation on r²SCAN's bands.", "Band gap in DD-RSH-CAM, with spin–orbit coupling: 1.25 eV, indirect, from a point near k = (0, 0.35, 0.18) to a point near k = (0, 0, 0.15). The least direct gap is 1.57 eV, at a point near k = (0, 0.23, 0.19). Without the coupling the band gap is the same. Here k is in the reciprocal axes of the conventional cell."]}, "run_times": {"this_calculation": ["r²SCAN DFPT permittivity and Born charges with their ground state (6 atoms, 270 k-points, further k-points of its own for the field's response): 14 s on 16 vCPUs (Intel Xeon).", "RPA@r²SCAN dielectric matrix at one q-point with its ground state (6 atoms, 4 k-points, 796 empty bands, 150 eV screening cutoff): 12 s on 4 vCPUs (Intel Xeon).", "DD-RSH-CAM single point (6 atoms, 250 k-points): 36 s on 16 vCPUs (Intel Xeon).", "DD-RSH-CAM's screened stand-in single point with band energies (6 atoms, 250 k-points, bands at 11 k-points): 59 s on 16 vCPUs (AMD EPYC).", "r²SCAN+SOC single point with band energies (6 atoms, 144 k-points, with a search for the band edges over many further k-points): 7 s on 16 vCPUs (Intel Xeon).", "DD-RSH-CAM+SOC single point (6 atoms, 250 k-points): 4.0 min on 16 vCPUs (Intel Xeon).", "DD-RSH-CAM's screened stand-in+SOC single point with band energies (6 atoms, 250 k-points, bands at 4 k-points): 3.3 min on 16 vCPUs (AMD EPYC).", "Together these used 2.5 vCPU-hours."]}}